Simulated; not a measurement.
{"subject": "A step of wet etching: the Si–N bond of SiF₃–NHSiH₃, attacked in water by water, helped by HF, with 3 further water molecules", "context": "The cluster is a free molecule that stands for one site of silicon nitride, with no lattice to hold it. The etchant is met in dilute HF. Clusters and etchants are crossed systematically, so this needn't be a workable etch, and one step's rate isn't a film's etch rate.", "cluster_smiles": "F[Si:1](F)(F)[NH:2][SiH3]", "etchant_smiles": "[OH2:3].F", "numbered_atoms": "1 is the centre, 2 leaves it, and 3 or an atom like it attacks. Protons on N, O, S and halogens are free to move, so the names are of the starting forms.", "total_charge": 0, "method": {"search": "A learned potential (OrbMol-v2), with a correction for the solvent that we fitted to DFT, searched at random for the complexes, intermediates and saddles, with protons passing directly or by way of the other molecules. It kept only paths on which the named etchant breaks the named bond, though a water may bind the centre too, and which leave the cluster's other bonds whole. So an attack by another of the molecules, on another bond or on a capping group may be faster. Most of that search ran on a quicker network that we taught to copy the potential, which then refined the lowest. All structures are closed shells, so no path by way of radicals, or of the solid's own electrons and holes, was searched.", "structures_and_vibrations": "B3LYP-D4 in PySCF, in a C-PCM continuum of water with SMD's radii (but at least 2 Å for metals), then converged the lowest candidates, followed each saddle downhill to both its ends by relaxations in short steps, and gave the vibrations, by differences of its forces. Its basis is def2-SVP on H to F, and def2-TZVP on heavier atoms without the main groups' f functions, with diffuse functions on N, chalcogens and halogens. Every structure, vibration and energy here is from DFT or beyond. ", "energies": "Final energies are single points by PySCF, in the def2-TZVPD basis with density fitting, in SMD's continuum of water at 25 °C, with SMD18's radii for Br and I and at least 2 Å for each metal. Elements past Kr have def2's scalar-relativistic core potentials, and there is no other relativity, no spin–orbit coupling and no counterpoise correction. The second continuum is C-PCM, with 1.2 times the van der Waals radii (1.32 Å for H, and at least 2.4 Å for metals) and no surface tensions. The values in a vacuum are on the same structures. There most ions with two or more negative charges don't bind their last electrons, which only the basis holds in. CCSD(T) is a composite estimate of its basis limit in a vacuum, with ωB97M-V's solvation energy added: Hartree–Fock in quadruple zeta, MP2's correlation extrapolated from triple and quadruple zeta (both by PySCF), and Psi4's DLPNO-CCSD(T) less its local MP2 in triple zeta, with its normal cut-offs, but for a tight one on pairs and looser ones on triples. The bases are jun-cc-pV(n+d)Z for H, B to F and Al to Cl, cc-pwCVnZ for the d block, and aug-cc-pwCVnZ less its highest diffuse shell for the heavier p block, with core potentials from Cu on. The d block's outer cores and the heavier p block's d shells are correlated, and other cores are frozen. On 14 small reactions of ours, the local approximation was 0.014 eV (0.6% of their mean size) from canonical CCSD(T) on average, and at most 0.04 eV (3%), and bound every complex a little too weakly.", "charges_and_bond_orders": "Charges, Wiberg's bond orders (both in intrinsic atomic orbitals) and frontier levels are ωB97M-V's in SMD. Atoms are numbered by their lines in that point's own structure, and angles are in degrees.", "free_energies": "A free energy adds to each method's energy the zero-point and thermal terms of a rigid rotor and harmonic oscillator, with Grimme's free-rotor entropy for soft modes, at 1 mol/L. Each state is the lowest arrangement that was found for it, with no symmetry number or entropy of conformers, so values are for one bond. Changes of conformer and of hydrogen bonds, the moves of protons away from an intermediate's centre or within the reactants' and products' complexes, and a metal's uptake of water are all taken to be fast.", "barriers_and_rates": "The barrier is the largest rise in free energy along the path, from the separate reactants, their complex, or any intermediate that is reached before that rise's top. B3LYP-D4, with estimated thermal terms, judges which minima off the path are so reached. But where such a minimum seemed deep enough to raise the barrier, and its way in lay within about 30 kJ/mol of that top, ωB97M-V at 25 °C settles it for all methods. Every method's barrier is along the path that is lowest by ωB97M-V, which needn't be its own lowest. Rates are Eyring's, with no tunnelling or recrossing. The continuum is that of pure water at 25 °C at every temperature, which is a rough stand-in for a hot or concentrated bath, and its own entropy is counted in the energy. Bringing molecules together costs a gas's entropy here, so a barrier from the separate reactants probably grows too fast with temperature, by roughly 15 kJ/mol in 100 K, and these rates give no reliable activation energy."}, "known_errors": "These calculations missed their check against measurements, in every method. On 31 measured rates of molecules in water, ωB97M-V's barriers are 13 kJ/mol (17%) off on average, which is over a hundredfold in rate. It orders 49 of 53 clearly different pairs of molecules' rates rightly, but its differences are about as far off as the measured ones are large. Against 19 etch rates of Si, Ge and their compounds, each taken as one site's barrier, it's 27 kJ/mol (30%) off, and orders only 16 of 21 clear pairs rightly, so it doesn't predict selectivities. Its 22 activation energies are 30 kJ/mol (51%) too low on average. No molecule tested an oxidation, fluoride's attack on Si, or any bond of Si or Ge but Si–O, and nothing tested HfO₂, ZrO₂, a low-k film or any III–V compound but AlN. For Si–N bonds, ωB97M-V's barriers are 38 kJ/mol (40%) too low on average against six etch rates of silicon nitride, and they wrongly make it faster than silica in dilute HF. Water's own path also runs in such a bath, so a barrier above water's doesn't mean that this etchant slows the step. In our own tests, three new searches in place of the one, with an earlier and less thorough way of following them up, moved 102 barriers by 4 kJ/mol (6%) on average, 13 of them by over 10, and by at most 26. Converging and vibrating the structures again in a triple-zeta basis on every atom moved 21 smaller cases' barriers by 1.2 kJ/mol (1.4%) on average, and by at most 4. The forces leave out the grid's response. Adding it, on a finer grid, moved 34 structures' free energies by 0.3 kJ/mol on average (0.4% of a typical barrier), and by at most 3.", "separate_reactants": {"about": "The zero of every level is the cluster alone at 1 mol/L, and the etchant together with its waters at 1 mol/L, each in the continuum.", "cluster": {"centre": "Si2", "centre's_charge": 2.09, "centre's_neighbours": [{"atoms": "Si2–N5", "group": "NH(Si), which leaves", "length_ang": 1.665, "bond_order": 0.86, "charge": -1.22, "hydrogen_bonds_accepted": 0}, {"atoms": "Si2–F1", "group": "F", "length_ang": 1.595, "bond_order": 0.65, "charge": -0.57, "hydrogen_bonds_accepted": 0, "angle_from_the_leaving_atom": 115}, {"atoms": "Si2–F3", "group": "F", "length_ang": 1.59, "bond_order": 0.65, "charge": -0.57, "hydrogen_bonds_accepted": 0, "angle_from_the_leaving_atom": 111}, {"atoms": "Si2–F4", "group": "F", "length_ang": 1.592, "bond_order": 0.65, "charge": -0.57, "hydrogen_bonds_accepted": 0, "angle_from_the_leaving_atom": 113}], "highest_filled_eV": -10.574, "lowest_empty_eV": 0.729, "imaginary_modes_counted_as_real_per_cm": ["52i"]}, "etchant_with_its_waters": {"molecules": "HF + 4 H₂O", "highest_filled_eV": -11.544, "imaginary_modes_counted_as_real_per_cm": ["13i"]}}, "mechanism": "associative: the centre takes a new group, and the bond breaks afterwards", "lowest_path_found": [{"point": "the reactants' complex", "molecules": "Si₂H₄NF₃ + HF + 4 H₂O", "free_energy_at_25_C_kJ_per_mol": {"ωB97M-V": 30.3, "PBE0-D3(BJ)": 27.5, "r²SCAN-D4": 26.9, "LC-ωPBE-D3(BJ)": 29.9, "CCSD(T)": 34.1, "ωB97M-V in C-PCM": 36.1}, "energy_without_thermal_terms_by_ωB97M-V_kJ_per_mol": -26.3, "centre": "Si2", "centre's_charge": 2.07, "centre's_neighbours": [{"atoms": "Si2–N5", "group": "NH(Si), which leaves", "length_ang": 1.66, "bond_order": 0.87, "charge": -1.23, "hydrogen_bonds_accepted": 0}, {"atoms": "Si2–F1", "group": "F", "length_ang": 1.593, "bond_order": 0.65, "charge": -0.57, "hydrogen_bonds_accepted": 0, "angle_from_the_leaving_atom": 112}, {"atoms": "Si2–F3", "group": "F", "length_ang": 1.597, "bond_order": 0.65, "charge": -0.57, "hydrogen_bonds_accepted": 0, "angle_from_the_leaving_atom": 116}, {"atoms": "Si2–F4", "group": "F", "length_ang": 1.593, "bond_order": 0.65, "charge": -0.57, "hydrogen_bonds_accepted": 0, "angle_from_the_leaving_atom": 112}]}, {"point": "saddle 1", "what": "Between the two ends of its descents, Si2–O10 forms.", "unstable_mode_per_cm": "27i", "that_mode_mostly_changes": ["Si2–O10"], "free_energy_at_25_C_kJ_per_mol": {"ωB97M-V": 29.5, "PBE0-D3(BJ)": 30.1, "r²SCAN-D4": 26.7, "LC-ωPBE-D3(BJ)": 30.8, "CCSD(T)": 32.7, "ωB97M-V in C-PCM": 34.1}, "energy_without_thermal_terms_by_ωB97M-V_kJ_per_mol": -23.5, "note": "By ωB97M-V, with the thermal terms, it lies under a neighbouring minimum, and so is no barrier from that side.", "centre": "Si2", "centre's_charge": 2.07, "centre's_neighbours": [{"atoms": "Si2–N5", "group": "NH(Si), which leaves", "length_ang": 1.664, "bond_order": 0.86, "charge": -1.22, "hydrogen_bonds_accepted": 0}, {"atoms": "Si2–F1", "group": "F", "length_ang": 1.593, "bond_order": 0.65, "charge": -0.57, "hydrogen_bonds_accepted": 0, "angle_from_the_leaving_atom": 111}, {"atoms": "Si2–F3", "group": "F", "length_ang": 1.594, "bond_order": 0.65, "charge": -0.57, "hydrogen_bonds_accepted": 0, "angle_from_the_leaving_atom": 115}, {"atoms": "Si2–F4", "group": "F", "length_ang": 1.594, "bond_order": 0.65, "charge": -0.57, "hydrogen_bonds_accepted": 0, "angle_from_the_leaving_atom": 115}, {"atoms": "Si2–O10", "group": "OH₂", "length_ang": 3.222, "bond_order": 0, "charge": -0.77, "hydrogen_bonds_accepted": 2, "angle_from_the_leaving_atom": 67}], "other_imaginary_modes_counted_as_real_per_cm": ["14i"]}, {"point": "intermediate 1", "what": "an adduct", "molecules": "Si₂H₆NOF₃ + HF + 3 H₂O", "free_energy_at_25_C_kJ_per_mol": {"ωB97M-V": 22.8, "PBE0-D3(BJ)": 23.4, "r²SCAN-D4": 15.3, "LC-ωPBE-D3(BJ)": 21.5, "CCSD(T)": 32.7, "ωB97M-V in C-PCM": 32.5}, "energy_without_thermal_terms_by_ωB97M-V_kJ_per_mol": -47.6, "centre": "Si2", "centre's_charge": 1.98, "centre's_neighbours": [{"atoms": "Si2–N5", "group": "NH(Si), which leaves", "length_ang": 1.728, "bond_order": 0.75, "charge": -1.19, "hydrogen_bonds_accepted": 1}, {"atoms": "Si2–F1", "group": "F", "length_ang": 1.682, "bond_order": 0.52, "charge": -0.64, "hydrogen_bonds_accepted": 0, "angle_from_the_leaving_atom": 94}, {"atoms": "Si2–F3", "group": "F", "length_ang": 1.635, "bond_order": 0.61, "charge": -0.59, "hydrogen_bonds_accepted": 0, "angle_from_the_leaving_atom": 124}, {"atoms": "Si2–F4", "group": "F", "length_ang": 1.696, "bond_order": 0.5, "charge": -0.64, "hydrogen_bonds_accepted": 0, "angle_from_the_leaving_atom": 91}, {"atoms": "Si2–O11", "group": "OH₂", "length_ang": 1.747, "bond_order": 0.54, "charge": -0.72, "hydrogen_bonds_accepted": 0, "angle_from_the_leaving_atom": 120}]}, {"point": "saddle 2", "what": "Between the two ends of its descents, H12 moves from F8 to N5, H16 moves from O9 to F8, H20 moves from O10 to O11 and H22 moves from O11 to O9.", "unstable_mode_per_cm": "345i", "that_mode_mostly_changes": ["N5–H12", "F8–H12"], "free_energy_at_25_C_kJ_per_mol": {"ωB97M-V": 26.6, "PBE0-D3(BJ)": 23.1, "r²SCAN-D4": 10.7, "LC-ωPBE-D3(BJ)": 22.4, "CCSD(T)": 39.0, "ωB97M-V in C-PCM": 34.2}, "energy_without_thermal_terms_by_ωB97M-V_kJ_per_mol": -34.8, "centre": "Si2", "centre's_charge": 2.0, "centre's_neighbours": [{"atoms": "Si2–N5", "group": "NH(Si), which leaves", "length_ang": 1.78, "bond_order": 0.64, "charge": -1.1, "hydrogen_bonds_accepted": 1}, {"atoms": "Si2–F1", "group": "F", "length_ang": 1.686, "bond_order": 0.51, "charge": -0.63, "hydrogen_bonds_accepted": 0, "angle_from_the_leaving_atom": 90}, {"atoms": "Si2–F3", "group": "F", "length_ang": 1.675, "bond_order": 0.53, "charge": -0.64, "hydrogen_bonds_accepted": 0, "angle_from_the_leaving_atom": 92}, {"atoms": "Si2–F4", "group": "F", "length_ang": 1.629, "bond_order": 0.62, "charge": -0.58, "hydrogen_bonds_accepted": 0, "angle_from_the_leaving_atom": 122}, {"atoms": "Si2–O10", "group": "OH₂", "length_ang": 1.721, "bond_order": 0.58, "charge": -0.74, "hydrogen_bonds_accepted": 0, "angle_from_the_leaving_atom": 118}], "other_changing_bonds": [{"atoms": "N5–H12", "length_ang": 1.34, "bond_order": 0.38}, {"atoms": "F8–H12", "length_ang": 1.119, "bond_order": 0.43}, {"atoms": "O10–H20", "length_ang": 1.076, "bond_order": 0.56}, {"atoms": "O11–H20", "length_ang": 1.4, "bond_order": 0.26}]}, {"point": "intermediate 2", "what": "an adduct", "molecules": "Si₂H₆NOF₃ + HF + 3 H₂O", "free_energy_at_25_C_kJ_per_mol": {"ωB97M-V": -9.9, "PBE0-D3(BJ)": -7.3, "r²SCAN-D4": -13.4, "LC-ωPBE-D3(BJ)": -10.9, "CCSD(T)": -4.2, "ωB97M-V in C-PCM": -4.5}, "energy_without_thermal_terms_by_ωB97M-V_kJ_per_mol": -78.9, "centre": "Si2", "centre's_charge": 2.01, "centre's_neighbours": [{"atoms": "Si2–N5", "group": "NH₂(Si), which leaves", "length_ang": 1.958, "bond_order": 0.44, "charge": -0.95, "hydrogen_bonds_accepted": 0}, {"atoms": "Si2–F1", "group": "F", "length_ang": 1.632, "bond_order": 0.6, "charge": -0.6, "hydrogen_bonds_accepted": 0, "angle_from_the_leaving_atom": 87}, {"atoms": "Si2–F3", "group": "F", "length_ang": 1.631, "bond_order": 0.59, "charge": -0.6, "hydrogen_bonds_accepted": 0, "angle_from_the_leaving_atom": 87}, {"atoms": "Si2–F4", "group": "F", "length_ang": 1.672, "bond_order": 0.56, "charge": -0.63, "hydrogen_bonds_accepted": 0, "angle_from_the_leaving_atom": 177}, {"atoms": "Si2–O9", "group": "OH", "length_ang": 1.645, "bond_order": 0.73, "charge": -0.9, "hydrogen_bonds_accepted": 1, "angle_from_the_leaving_atom": 88}]}, {"point": "held point 1", "what": "No lower saddle was found for this part, in which Si2–N5 breaks. In its place this is the structure relaxed with Si2–N5 held apart, from which DFT falls to the bonded side when it's let go.", "force_left_on_that_bond_eV_per_ang": 0.07, "free_energy_at_25_C_kJ_per_mol": {"ωB97M-V": 3.9, "PBE0-D3(BJ)": 3.6, "r²SCAN-D4": -5.0, "LC-ωPBE-D3(BJ)": 6.4, "CCSD(T)": 10.1, "ωB97M-V in C-PCM": 8.4}, "energy_without_thermal_terms_by_ωB97M-V_kJ_per_mol": -48.3, "centre": "Si2", "centre's_charge": 2.12, "centre's_neighbours": [{"atoms": "Si2–N5", "group": "NH₂(Si), which leaves", "length_ang": 3.418, "bond_order": 0, "charge": -1.03, "hydrogen_bonds_accepted": 0}, {"atoms": "Si2–F1", "group": "F", "length_ang": 1.594, "bond_order": 0.65, "charge": -0.57, "hydrogen_bonds_accepted": 0, "angle_from_the_leaving_atom": 173}, {"atoms": "Si2–F3", "group": "F", "length_ang": 1.588, "bond_order": 0.65, "charge": -0.57, "hydrogen_bonds_accepted": 0, "angle_from_the_leaving_atom": 72}, {"atoms": "Si2–F4", "group": "F", "length_ang": 1.588, "bond_order": 0.66, "charge": -0.57, "hydrogen_bonds_accepted": 0, "angle_from_the_leaving_atom": 72}, {"atoms": "Si2–O9", "group": "OH", "length_ang": 1.585, "bond_order": 0.84, "charge": -0.92, "hydrogen_bonds_accepted": 1, "angle_from_the_leaving_atom": 76}]}, {"point": "the products' complex", "molecules": "SiH₂O₂F₃⁻ + SiH₆N⁺ + HF + 2 H₂O", "free_energy_at_25_C_kJ_per_mol": {"ωB97M-V": -38.6, "PBE0-D3(BJ)": -33.0, "r²SCAN-D4": -44.3, "LC-ωPBE-D3(BJ)": -38.5, "CCSD(T)": -31.2, "ωB97M-V in C-PCM": -37.2}, "energy_without_thermal_terms_by_ωB97M-V_kJ_per_mol": -108.7, "centre": "Si2", "centre's_charge": 2.0, "centre's_neighbours": [{"atoms": "Si2–N5", "group": "NH₃(Si), which leaves", "length_ang": 3.749, "bond_order": 0, "charge": -0.79, "hydrogen_bonds_accepted": 0}, {"atoms": "Si2–F1", "group": "F", "length_ang": 1.699, "bond_order": 0.49, "charge": -0.64, "hydrogen_bonds_accepted": 0}, {"atoms": "Si2–F3", "group": "F", "length_ang": 1.718, "bond_order": 0.5, "charge": -0.64, "hydrogen_bonds_accepted": 1}, {"atoms": "Si2–F4", "group": "F", "length_ang": 1.641, "bond_order": 0.59, "charge": -0.61, "hydrogen_bonds_accepted": 0}, {"atoms": "Si2–O7", "group": "OH", "length_ang": 1.666, "bond_order": 0.7, "charge": -0.89, "hydrogen_bonds_accepted": 1}, {"atoms": "Si2–O10", "group": "OH", "length_ang": 1.677, "bond_order": 0.68, "charge": -0.89, "hydrogen_bonds_accepted": 1}]}], "barrier": {"at_25_C_kJ_per_mol": {"ωB97M-V": 30.3, "PBE0-D3(BJ)": 30.1, "r²SCAN-D4": 26.9, "LC-ωPBE-D3(BJ)": 30.8, "CCSD(T)": 39.0, "ωB97M-V in C-PCM": 36.1}, "range_over_the_methods_kJ_per_mol": 12.1, "that_range_as_percent_of_ωB97M-V's_barrier": 40, "by_ωB97M-V_it_runs": "from the separate reactants to the reactants' complex", "its_parts_by_ωB97M-V_kJ_per_mol": {"energy_in_a_vacuum": -32.9, "the_continuum": 6.6, "zero_point_energy": 5.9, "thermal_enthalpy": 3.1, "minus_T_times_entropy": 47.7}, "the_same_rise_by_the_structures'_B3LYP-D4_kJ_per_mol": 27.9}, "rates": [{"celsius": 25, "barrier_by_ωB97M-V_kJ_per_mol": 30.3, "log10_of_the_rate_per_second_with_1_mol_per_L_of_etchant": {"ωB97M-V": 7.5, "PBE0-D3(BJ)": 7.5, "r²SCAN-D4": 8.1, "LC-ωPBE-D3(BJ)": 7.4, "CCSD(T)": 6.0, "ωB97M-V in C-PCM": 6.5}}, {"celsius": 80, "barrier_by_ωB97M-V_kJ_per_mol": 40.0, "log10_of_the_rate_per_second_with_1_mol_per_L_of_etchant": {"ωB97M-V": 7.0, "PBE0-D3(BJ)": 7.0, "r²SCAN-D4": 7.5, "LC-ωPBE-D3(BJ)": 6.9, "CCSD(T)": 5.4, "ωB97M-V in C-PCM": 6.1}}], "another_path": {"mechanism": "associative: the centre takes a new group, and the bond breaks afterwards", "points": ["the reactants' complex", {"point": "saddle 3", "what": "Between the two ends of its descents, Si2–F8 forms and H22 moves from F8 to O10.", "unstable_mode_per_cm": "100i", "that_mode_mostly_changes": ["Si2–F8", "O10–H22", "F8–H22"], "free_energy_at_25_C_kJ_per_mol": {"ωB97M-V": 29.2, "PBE0-D3(BJ)": 33.4, "r²SCAN-D4": 25.1, "LC-ωPBE-D3(BJ)": 34.2, "CCSD(T)": 36.6, "ωB97M-V in C-PCM": 37.9}, "energy_without_thermal_terms_by_ωB97M-V_kJ_per_mol": -27.8, "note": "By ωB97M-V, with the thermal terms, it lies under a neighbouring minimum, and so is no barrier from that side.", "centre": "Si2", "centre's_charge": 2.04, "centre's_neighbours": [{"atoms": "Si2–N5", "group": "NH(Si), which leaves", "length_ang": 1.673, "bond_order": 0.85, "charge": -1.21, "hydrogen_bonds_accepted": 0}, {"atoms": "Si2–F1", "group": "F", "length_ang": 1.602, "bond_order": 0.63, "charge": -0.56, "hydrogen_bonds_accepted": 1, "angle_from_the_leaving_atom": 120}, {"atoms": "Si2–F3", "group": "F", "length_ang": 1.595, "bond_order": 0.65, "charge": -0.57, "hydrogen_bonds_accepted": 0, "angle_from_the_leaving_atom": 120}, {"atoms": "Si2–F4", "group": "F", "length_ang": 1.615, "bond_order": 0.61, "charge": -0.59, "hydrogen_bonds_accepted": 0, "angle_from_the_leaving_atom": 103}, {"atoms": "Si2–F8", "group": "FH", "length_ang": 2.47, "bond_order": 0.13, "charge": -0.59, "hydrogen_bonds_accepted": 0, "angle_from_the_leaving_atom": 80}], "other_changing_bonds": [{"atoms": "F8–H22", "length_ang": 1.104, "bond_order": 0.45}, {"atoms": "O10–H22", "length_ang": 1.253, "bond_order": 0.38}]}, {"point": "intermediate 3", "what": "an adduct", "molecules": "Si₂H₄NF₄⁻ + H₃O⁺ + 3 H₂O", "free_energy_at_25_C_kJ_per_mol": {"ωB97M-V": -7.3, "PBE0-D3(BJ)": -3.2, "r²SCAN-D4": -11.9, "LC-ωPBE-D3(BJ)": -3.2, "CCSD(T)": -0.2, "ωB97M-V in C-PCM": 6.4}, "energy_without_thermal_terms_by_ωB97M-V_kJ_per_mol": -75.0, "centre": "Si2", "centre's_charge": 1.99, "centre's_neighbours": [{"atoms": "Si2–N5", "group": "NH(Si), which leaves", "length_ang": 1.709, "bond_order": 0.8, "charge": -1.2, "hydrogen_bonds_accepted": 0}, {"atoms": "Si2–F1", "group": "F", "length_ang": 1.652, "bond_order": 0.57, "charge": -0.58, "hydrogen_bonds_accepted": 1, "angle_from_the_leaving_atom": 124}, {"atoms": "Si2–F3", "group": "F", "length_ang": 1.695, "bond_order": 0.51, "charge": -0.64, "hydrogen_bonds_accepted": 0, "angle_from_the_leaving_atom": 92}, {"atoms": "Si2–F4", "group": "F", "length_ang": 1.652, "bond_order": 0.57, "charge": -0.58, "hydrogen_bonds_accepted": 1, "angle_from_the_leaving_atom": 124}, {"atoms": "Si2–F8", "group": "F", "length_ang": 1.718, "bond_order": 0.49, "charge": -0.61, "hydrogen_bonds_accepted": 1, "angle_from_the_leaving_atom": 92}]}, {"point": "saddle 4", "what": "Between the two ends of its descents, H23 moves from O11 to N5.", "unstable_mode_per_cm": "928i", "that_mode_mostly_changes": ["O11–H23", "N5–H23"], "free_energy_at_25_C_kJ_per_mol": {"ωB97M-V": 1.2, "PBE0-D3(BJ)": -0.1, "r²SCAN-D4": -9.0, "LC-ωPBE-D3(BJ)": 0.3, "CCSD(T)": 8.1, "ωB97M-V in C-PCM": 9.3}, "energy_without_thermal_terms_by_ωB97M-V_kJ_per_mol": -59.0, "centre": "Si2", "centre's_charge": 2.04, "centre's_neighbours": [{"atoms": "Si2–N5", "group": "NH₂(Si), which leaves", "length_ang": 1.791, "bond_order": 0.62, "charge": -1.07, "hydrogen_bonds_accepted": 0}, {"atoms": "Si2–F1", "group": "F", "length_ang": 1.624, "bond_order": 0.62, "charge": -0.59, "hydrogen_bonds_accepted": 0, "angle_from_the_leaving_atom": 121}, {"atoms": "Si2–F3", "group": "F", "length_ang": 1.683, "bond_order": 0.52, "charge": -0.62, "hydrogen_bonds_accepted": 0, "angle_from_the_leaving_atom": 90}, {"atoms": "Si2–F4", "group": "F", "length_ang": 1.697, "bond_order": 0.51, "charge": -0.61, "hydrogen_bonds_accepted": 1, "angle_from_the_leaving_atom": 90}, {"atoms": "Si2–F8", "group": "F", "length_ang": 1.637, "bond_order": 0.6, "charge": -0.58, "hydrogen_bonds_accepted": 1, "angle_from_the_leaving_atom": 120}], "other_changing_bonds": [{"atoms": "N5–H23", "length_ang": 1.264, "bond_order": 0.45}, {"atoms": "O11–H23", "length_ang": 1.259, "bond_order": 0.38}]}, {"point": "intermediate 4", "what": "an adduct", "molecules": "Si₂H₅NF₄ + 4 H₂O", "free_energy_at_25_C_kJ_per_mol": {"ωB97M-V": -17.8, "PBE0-D3(BJ)": -11.9, "r²SCAN-D4": -19.4, "LC-ωPBE-D3(BJ)": -14.8, "CCSD(T)": -15.4, "ωB97M-V in C-PCM": -11.1}, "energy_without_thermal_terms_by_ωB97M-V_kJ_per_mol": -87.8, "centre": "Si2", "centre's_charge": 2.06, "centre's_neighbours": [{"atoms": "Si2–N5", "group": "NH₂(Si), which leaves", "length_ang": 1.927, "bond_order": 0.47, "charge": -0.96, "hydrogen_bonds_accepted": 0}, {"atoms": "Si2–F1", "group": "F", "length_ang": 1.655, "bond_order": 0.58, "charge": -0.62, "hydrogen_bonds_accepted": 0, "angle_from_the_leaving_atom": 179}, {"atoms": "Si2–F3", "group": "F", "length_ang": 1.631, "bond_order": 0.59, "charge": -0.58, "hydrogen_bonds_accepted": 1, "angle_from_the_leaving_atom": 88}, {"atoms": "Si2–F4", "group": "F", "length_ang": 1.621, "bond_order": 0.61, "charge": -0.59, "hydrogen_bonds_accepted": 0, "angle_from_the_leaving_atom": 88}, {"atoms": "Si2–F8", "group": "F", "length_ang": 1.621, "bond_order": 0.61, "charge": -0.59, "hydrogen_bonds_accepted": 0, "angle_from_the_leaving_atom": 88}]}, {"point": "saddle 5", "what": "Between the two ends of its descents, Si2–O9 forms.", "unstable_mode_per_cm": "77i", "that_mode_mostly_changes": ["Si2–O9"], "free_energy_at_25_C_kJ_per_mol": {"ωB97M-V": -9.0, "PBE0-D3(BJ)": 0.5, "r²SCAN-D4": -9.8, "LC-ωPBE-D3(BJ)": -3.1, "CCSD(T)": -5.7, "ωB97M-V in C-PCM": -6.8}, "energy_without_thermal_terms_by_ωB97M-V_kJ_per_mol": -78.9, "centre": "Si2", "centre's_charge": 2.05, "centre's_neighbours": [{"atoms": "Si2–N5", "group": "NH₂(Si), which leaves", "length_ang": 1.931, "bond_order": 0.47, "charge": -0.95, "hydrogen_bonds_accepted": 0}, {"atoms": "Si2–F1", "group": "F", "length_ang": 1.653, "bond_order": 0.58, "charge": -0.61, "hydrogen_bonds_accepted": 0, "angle_from_the_leaving_atom": 173}, {"atoms": "Si2–F3", "group": "F", "length_ang": 1.635, "bond_order": 0.58, "charge": -0.59, "hydrogen_bonds_accepted": 0, "angle_from_the_leaving_atom": 87}, {"atoms": "Si2–F4", "group": "F", "length_ang": 1.631, "bond_order": 0.6, "charge": -0.6, "hydrogen_bonds_accepted": 0, "angle_from_the_leaving_atom": 87}, {"atoms": "Si2–F8", "group": "F", "length_ang": 1.621, "bond_order": 0.6, "charge": -0.6, "hydrogen_bonds_accepted": 0, "angle_from_the_leaving_atom": 91}, {"atoms": "Si2–O9", "group": "OH₂", "length_ang": 3.037, "bond_order": 0.05, "charge": -0.76, "hydrogen_bonds_accepted": 1, "angle_from_the_leaving_atom": 89}]}, {"point": "intermediate 5", "what": "an adduct", "molecules": "Si₂H₇NOF₄ + 3 H₂O", "free_energy_at_25_C_kJ_per_mol": {"ωB97M-V": -57.3, "PBE0-D3(BJ)": -44.6, "r²SCAN-D4": -57.9, "LC-ωPBE-D3(BJ)": -55.7, "CCSD(T)": -48.7, "ωB97M-V in C-PCM": -49.6}, "energy_without_thermal_terms_by_ωB97M-V_kJ_per_mol": -132.9, "centre": "Si2", "centre's_charge": 1.98, "centre's_neighbours": [{"atoms": "Si2–N5", "group": "NH₂(Si), which leaves", "length_ang": 1.961, "bond_order": 0.43, "charge": -0.94, "hydrogen_bonds_accepted": 0}, {"atoms": "Si2–F1", "group": "F", "length_ang": 1.695, "bond_order": 0.52, "charge": -0.6, "hydrogen_bonds_accepted": 1, "angle_from_the_leaving_atom": 179}, {"atoms": "Si2–F3", "group": "F", "length_ang": 1.676, "bond_order": 0.54, "charge": -0.64, "hydrogen_bonds_accepted": 0, "angle_from_the_leaving_atom": 88}, {"atoms": "Si2–F4", "group": "F", "length_ang": 1.679, "bond_order": 0.52, "charge": -0.64, "hydrogen_bonds_accepted": 0, "angle_from_the_leaving_atom": 88}, {"atoms": "Si2–F8", "group": "F", "length_ang": 1.679, "bond_order": 0.52, "charge": -0.64, "hydrogen_bonds_accepted": 0, "angle_from_the_leaving_atom": 88}, {"atoms": "Si2–O9", "group": "OH₂", "length_ang": 1.842, "bond_order": 0.43, "charge": -0.71, "hydrogen_bonds_accepted": 0, "angle_from_the_leaving_atom": 89}], "imaginary_modes_counted_as_real_per_cm": ["65i", "19i"]}, {"point": "saddle 6", "what": "Between the two ends of its descents, Si2–F8 breaks, H16 moves from O11 to O7, H19 moves from O7 to O9, H21 moves from O9 to O10 and H22 moves from O10 to F8.", "unstable_mode_per_cm": "64i", "that_mode_mostly_changes": ["Si2–F8"], "free_energy_at_25_C_kJ_per_mol": {"ωB97M-V": 17.1, "PBE0-D3(BJ)": 23.4, "r²SCAN-D4": 13.2, "LC-ωPBE-D3(BJ)": 17.9, "CCSD(T)": 25.9, "ωB97M-V in C-PCM": 21.3}, "energy_without_thermal_terms_by_ωB97M-V_kJ_per_mol": -52.8, "centre": "Si2", "centre's_charge": 1.99, "centre's_neighbours": [{"atoms": "Si2–N5", "group": "NH₂(Si), which leaves", "length_ang": 1.907, "bond_order": 0.5, "charge": -0.94, "hydrogen_bonds_accepted": 0}, {"atoms": "Si2–F1", "group": "F", "length_ang": 1.661, "bond_order": 0.55, "charge": -0.62, "hydrogen_bonds_accepted": 0, "angle_from_the_leaving_atom": 86}, {"atoms": "Si2–F3", "group": "F", "length_ang": 1.679, "bond_order": 0.53, "charge": -0.62, "hydrogen_bonds_accepted": 0, "angle_from_the_leaving_atom": 85}, {"atoms": "Si2–F4", "group": "F", "length_ang": 1.625, "bond_order": 0.59, "charge": -0.6, "hydrogen_bonds_accepted": 0, "angle_from_the_leaving_atom": 100}, {"atoms": "Si2–F8", "group": "FH", "length_ang": 2.791, "bond_order": 0.06, "charge": -0.57, "hydrogen_bonds_accepted": 0, "angle_from_the_leaving_atom": 69}, {"atoms": "Si2–O11", "group": "OH", "length_ang": 1.673, "bond_order": 0.71, "charge": -0.86, "hydrogen_bonds_accepted": 1, "angle_from_the_leaving_atom": 151}], "other_changing_bonds": [{"atoms": "F8–H22", "length_ang": 1.037, "bond_order": 0.52}, {"atoms": "O10–H22", "length_ang": 1.359, "bond_order": 0.3}]}, "intermediate 2", "held point 1", "the products' complex"]}, "ways_into_side_wells": [{"from": "intermediate 2", "to": "an adduct", "point": "saddle 7", "what": "Between the two ends of its descents, Si2–O10 forms.", "unstable_mode_per_cm": "93i", "that_mode_mostly_changes": ["Si2–O10"], "free_energy_at_25_C_kJ_per_mol": {"ωB97M-V": 11.5, "PBE0-D3(BJ)": 18.5, "r²SCAN-D4": 10.3, "LC-ωPBE-D3(BJ)": 12.8, "CCSD(T)": 19.5, "ωB97M-V in C-PCM": 17.2}, "energy_without_thermal_terms_by_ωB97M-V_kJ_per_mol": -59.2, "centre": "Si2", "centre's_charge": 1.99, "centre's_neighbours": [{"atoms": "Si2–N5", "group": "NH₂(Si), which leaves", "length_ang": 1.932, "bond_order": 0.47, "charge": -0.95, "hydrogen_bonds_accepted": 0}, {"atoms": "Si2–F1", "group": "F", "length_ang": 1.649, "bond_order": 0.57, "charge": -0.59, "hydrogen_bonds_accepted": 0, "angle_from_the_leaving_atom": 86}, {"atoms": "Si2–F3", "group": "F", "length_ang": 1.667, "bond_order": 0.56, "charge": -0.62, "hydrogen_bonds_accepted": 0, "angle_from_the_leaving_atom": 171}, {"atoms": "Si2–F4", "group": "F", "length_ang": 1.63, "bond_order": 0.58, "charge": -0.6, "hydrogen_bonds_accepted": 0, "angle_from_the_leaving_atom": 92}, {"atoms": "Si2–O10", "group": "OH₂", "length_ang": 2.867, "bond_order": 0.07, "charge": -0.8, "hydrogen_bonds_accepted": 0, "angle_from_the_leaving_atom": 86}, {"atoms": "Si2–O11", "group": "OH", "length_ang": 1.676, "bond_order": 0.68, "charge": -0.87, "hydrogen_bonds_accepted": 1, "angle_from_the_leaving_atom": 86}]}, {"from": "intermediate 2", "to": "an adduct", "point": "saddle 8", "what": "Between the two ends of its descents, H12 moves from N5 to F8.", "unstable_mode_per_cm": "472i", "that_mode_mostly_changes": ["F8–H12", "N5–H12"], "free_energy_at_25_C_kJ_per_mol": {"ωB97M-V": 21.8, "PBE0-D3(BJ)": 16.9, "r²SCAN-D4": 7.0, "LC-ωPBE-D3(BJ)": 16.9, "CCSD(T)": 34.1, "ωB97M-V in C-PCM": 32.3}, "energy_without_thermal_terms_by_ωB97M-V_kJ_per_mol": -43.5, "centre": "Si2", "centre's_charge": 1.99, "centre's_neighbours": [{"atoms": "Si2–N5", "group": "NH₂(Si), which leaves", "length_ang": 1.796, "bond_order": 0.61, "charge": -1.07, "hydrogen_bonds_accepted": 0}, {"atoms": "Si2–F1", "group": "F", "length_ang": 1.7, "bond_order": 0.5, "charge": -0.63, "hydrogen_bonds_accepted": 0, "angle_from_the_leaving_atom": 89}, {"atoms": "Si2–F3", "group": "F", "length_ang": 1.701, "bond_order": 0.5, "charge": -0.62, "hydrogen_bonds_accepted": 1, "angle_from_the_leaving_atom": 90}, {"atoms": "Si2–F4", "group": "F", "length_ang": 1.631, "bond_order": 0.61, "charge": -0.59, "hydrogen_bonds_accepted": 0, "angle_from_the_leaving_atom": 118}, {"atoms": "Si2–O10", "group": "OH", "length_ang": 1.674, "bond_order": 0.69, "charge": -0.85, "hydrogen_bonds_accepted": 1, "angle_from_the_leaving_atom": 122}], "other_changing_bonds": [{"atoms": "N5–H12", "length_ang": 1.261, "bond_order": 0.45}, {"atoms": "F8–H12", "length_ang": 1.181, "bond_order": 0.37}]}], "net_reaction": {"about": "That bond's reaction with the neutral reagent, between separate molecules in the continuum with no explicit water, each at 1 mol/L but for water, which is pure. Against eight measured equilibria, ωB97M-V's net reactions are 28 kJ/mol (109%) too favourable for the four in which HF replaces a borate's OH, and 6 (47%) off on average for the rest.", "smiles": "F[Si](F)(F)N[SiH3] + O >> N[SiH3] + O[Si](F)(F)F", "free_energy_at_25_C_kJ_per_mol": {"ωB97M-V": -30.4, "PBE0-D3(BJ)": -28.5, "r²SCAN-D4": -34.3, "LC-ωPBE-D3(BJ)": -26.5, "CCSD(T)": -30.7, "ωB97M-V in C-PCM": -35.9}, "energy_without_thermal_terms_by_ωB97M-V_kJ_per_mol": -14.7}, "other_saddles_or_held_points": {"about": "These are the structures' own B3LYP-D4 energies, with no thermal terms, above the reactants' complex. None is on the paths above.", "list": [{"between": ["intermediate 1", "an adduct"], "is_a_saddle": true, "energy_kJ_per_mol": -13.4, "changing_bonds_ang": ["O–H 1.16", "O–H 1.27"]}, {"between": ["the products' complex", "an adduct"], "is_a_saddle": true, "energy_kJ_per_mol": -3.3, "changing_bonds_ang": ["Si–N 3.04", "O–H 1.41", "O–H 1.06"]}]}, "starts_in_the_search": 8746, "doubts": ["Some of these results are doubtful; see the notes after them."], "series": ["Si–NHSiH₃, with NH₂ or F on the centre, in which what changes is the number of F groups on the centre", "Si–NHSiH₃, with OH or F on the centre, in which what changes is the number of F groups on the centre", "SiF–NHSiH₃, with F or NHSiH₃ on the centre, in which what changes is the number of NHSiH₃ groups on the centre", "SiF₃ bound to N, in which what changes is the group that leaves", "SiF₃ bound to SiH₃ through a bridge, in which what changes is the bridge", "SiF₃–NHSiH₃ with each etchant"], "structures_ang": {"the separate cluster": ["F -2.493 -0.786 0.443", "Si -0.960 -1.150 0.191", "F -0.866 -1.523 -1.352", "F -0.737 -2.488 1.025", "N 0.131 0.044 0.590", "Si 0.981 1.204 -0.412", "H 0.312 0.137 1.595", "H 0.671 2.580 0.040", "H 0.517 0.998 -1.800", "H 2.444 0.985 -0.320"], "the reactants' complex": ["F 1.431 2.003 2.862", "Si 0.422 1.416 1.778", "F -0.372 0.271 2.558", "F -0.676 2.534 1.496", "N 1.204 0.941 0.392", "Si 2.826 0.353 0.139", "O 0.133 -1.666 -2.076", "F -2.610 -1.713 0.902", "O -2.937 0.752 -0.236", "O -0.714 0.902 -1.780", "O -0.387 -2.470 0.402", "H 0.602 0.964 -0.453", "H 2.791 -0.982 -0.504", "H 3.476 0.261 1.466", "H 3.588 1.278 -0.734", "H -0.824 1.552 -2.491", "H 1.085 -1.644 -2.257", "H -1.649 -2.031 0.696", "H -2.854 -0.110 0.227", "H -2.937 1.418 0.469", "H -0.151 -0.718 -2.069", "H -1.561 0.905 -1.262", "H 0.252 -2.050 0.999", "H -0.139 -2.169 -0.523"], "saddle 1": ["F 1.384 1.780 2.555", "Si 0.613 1.450 1.201", "F -0.325 0.206 1.540", "F -0.403 2.656 0.969", "N 1.693 1.208 -0.042", "Si 3.434 1.085 -0.095", "O 0.273 -1.780 -1.338", "F -3.194 -1.864 0.866", "O -3.191 0.652 -0.214", "O -0.838 0.696 -1.576", "O -1.058 -2.940 0.643", "H 1.208 1.051 -0.933", "H 3.996 2.127 -0.987", "H 3.832 -0.246 -0.614", "H 3.939 1.268 1.283", "H -1.007 1.028 -2.470", "H 1.194 -1.610 -1.087", "H -2.270 -2.318 0.779", "H -3.219 -0.229 0.217", "H -3.153 1.288 0.517", "H -0.125 -0.882 -1.468", "H -1.718 0.703 -1.117", "H -0.540 -2.830 1.456", "H -0.524 -2.499 -0.085"], "intermediate 1": ["F 0.117 2.382 -0.853", "Si -0.601 1.568 0.431", "F -0.998 2.991 1.129", "F -1.160 0.740 1.801", "N -1.665 0.666 -0.588", "Si -3.110 -0.166 -0.064", "O 0.115 -1.699 -0.982", "F 1.986 -1.034 -2.340", "O 1.048 -1.514 1.674", "O 2.886 1.014 -0.816", "O 0.984 0.948 0.826", "H -1.678 0.964 -1.564", "H -3.976 0.670 0.804", "H -3.866 -0.517 -1.292", "H -2.780 -1.413 0.665", "H 0.439 -1.813 -0.060", "H -0.507 -0.935 -0.932", "H 2.676 0.278 -1.436", "H 1.920 -1.872 1.910", "H 0.456 -1.768 2.401", "H 1.780 1.017 0.145", "H 3.721 0.766 -0.388", "H 1.180 -1.326 -1.764", "H 1.033 0.052 1.291"], "saddle 2": ["F -2.223 0.466 0.610", "Si -0.706 1.109 0.967", "F 0.811 1.683 1.384", "F -1.407 2.247 1.898", "N -0.406 1.356 -0.770", "Si -1.729 1.854 -1.866", "O -1.004 -2.452 0.297", "F 0.277 -0.859 -1.588", "O 2.676 -1.538 -0.474", "O -0.276 -0.416 1.640", "O 2.066 -1.072 2.082", "H -0.020 0.157 -1.224", "H -1.073 2.453 -3.049", "H -2.500 0.658 -2.259", "H -2.603 2.850 -1.211", "H 1.848 -1.279 -0.936", "H -1.953 -2.583 0.145", "H 3.368 -0.978 -0.860", "H 2.608 -0.354 2.446", "H 0.749 -0.642 1.879", "H -0.686 -1.257 1.206", "H 2.401 -1.227 1.152", "H 0.431 1.929 -0.920", "H -0.648 -2.106 -0.549"], "intermediate 2": ["F -0.134 -2.395 0.380", "Si 0.888 -1.481 -0.504", "F 1.420 -2.154 -1.891", "F 2.207 -2.065 0.341", "N -0.683 -0.885 -1.509", "Si -0.482 0.490 -2.669", "O -2.684 -0.081 0.534", "F 0.519 1.381 3.315", "O 1.182 0.099 -0.152", "O 2.831 0.798 1.842", "O -0.648 1.599 1.227", "H -1.063 -1.703 -2.003", "H -0.655 1.737 -1.904", "H 0.859 0.391 -3.276", "H -1.535 0.351 -3.698", "H -3.513 0.318 0.224", "H -2.955 -0.784 1.146", "H -1.422 -0.635 -0.822", "H 1.901 0.289 0.512", "H 3.345 0.069 2.223", "H -0.003 1.166 0.618", "H 2.126 0.981 2.497", "H -0.037 1.466 2.448", "H -1.462 1.047 1.122"], "held point 1": ["F 3.913 1.063 1.228", "Si 2.497 1.036 0.495", "F 2.760 0.188 -0.821", "F 2.213 2.540 0.073", "N -0.344 1.087 -1.404", "Si -0.069 -0.153 -2.567", "O -2.122 -1.932 0.420", "F -2.666 0.376 0.669", "O 1.398 0.393 1.439", "O 0.452 -2.228 1.002", "O -0.738 1.553 2.145", "H -1.085 0.962 -0.714", "H 1.045 0.284 -3.445", "H 0.296 -1.412 -1.872", "H -1.232 -0.472 -3.448", "H -1.144 -2.061 0.613", "H -0.323 2.056 -1.720", "H -2.253 -2.214 -0.500", "H 0.527 0.870 1.729", "H 0.813 -1.332 1.175", "H -1.493 1.138 1.668", "H 0.911 -2.524 0.200", "H -0.921 1.426 3.089", "H -2.434 -0.642 0.545"], "the products' complex": ["F -0.663 -0.758 1.038", "Si 0.574 -1.570 0.203", "F 1.790 -2.426 -0.657", "F 0.315 -2.904 1.122", "N -2.141 0.708 -1.019", "Si -3.332 0.306 0.315", "O 1.670 -0.440 0.748", "F -0.600 2.854 -0.097", "O 4.197 -1.034 -0.180", "O -0.319 -1.373 -1.201", "O 0.942 1.976 1.511", "H -1.456 -0.075 -1.177", "H -4.584 0.979 -0.088", "H -2.800 0.869 1.564", "H -3.486 -1.158 0.326", "H 2.603 -0.551 0.449", "H -1.576 1.550 -0.782", "H 4.547 -0.447 -0.868", "H -2.602 0.895 -1.919", "H 3.758 -1.754 -0.666", "H 1.744 2.520 1.564", "H 0.090 -1.709 -2.012", "H 0.083 2.483 0.592", "H 1.244 1.059 1.234"], "saddle 3": ["F -1.949 0.887 1.401", "Si -1.561 1.808 0.148", "F -1.655 3.329 0.616", "F -2.893 1.665 -0.755", "N -0.347 1.323 -0.897", "Si -0.485 0.772 -2.552", "O -0.639 -1.676 1.891", "F 0.401 2.068 1.625", "O 0.326 -2.453 -0.617", "O 1.494 0.009 1.957", "O 2.402 -0.683 -0.448", "H 0.601 1.322 -0.523", "H -1.158 -0.548 -2.634", "H -1.262 1.740 -3.361", "H 0.893 0.659 -3.077", "H 1.926 -0.228 1.084", "H -0.864 -2.331 2.570", "H -0.345 -2.304 -1.301", "H 3.234 -1.179 -0.462", "H 1.693 -1.353 -0.623", "H 0.767 -0.658 2.058", "H 0.924 1.113 1.798", "H -0.116 -2.228 0.233", "H -1.385 -1.053 1.868"], "intermediate 3": ["F -0.251 0.649 1.328", "Si 1.069 -0.054 0.624", "F 1.831 1.459 0.580", "F 0.992 -0.047 -1.026", "N 2.362 -0.734 1.511", "Si 3.811 0.053 2.048", "O -1.976 -2.195 -0.840", "F 0.216 -1.545 0.612", "O -0.791 1.059 -2.864", "O -2.812 0.101 -1.593", "O -2.815 1.449 0.596", "H -2.858 0.672 -0.743", "H 3.545 1.179 2.979", "H 4.608 -0.971 2.773", "H 4.634 0.575 0.928", "H -2.602 -2.662 -0.265", "H -1.189 -2.011 -0.279", "H 2.274 -1.719 1.756", "H -2.516 -0.840 -1.294", "H -0.660 0.694 -3.753", "H -2.042 0.481 -2.154", "H -1.913 1.282 0.935", "H -0.048 0.716 -2.329", "H -2.869 2.409 0.469"], "saddle 4": ["F -1.808 2.940 -0.250", "Si -0.860 1.629 -0.381", "F -1.519 1.271 -1.887", "F -0.170 1.976 1.130", "N -1.395 0.029 0.220", "Si -2.904 -0.714 -0.416", "O 1.734 -0.569 -2.350", "F 0.617 1.793 -1.068", "O 2.274 1.169 2.136", "O 2.114 -1.525 1.747", "O 0.417 -1.655 -0.276", "H -1.389 0.015 1.247", "H -3.957 0.311 -0.565", "H -2.596 -1.369 -1.701", "H -3.304 -1.719 0.594", "H 1.476 0.358 -2.204", "H 1.374 -0.793 -3.222", "H 1.060 -1.639 0.499", "H 2.979 1.571 1.605", "H 1.442 1.520 1.758", "H 1.762 -1.909 2.564", "H 2.200 -0.554 1.930", "H -0.475 -0.799 -0.038", "H 0.928 -1.338 -1.073"], "intermediate 4": ["F -0.710 -3.096 1.021", "Si -1.052 -1.477 1.024", "F 0.369 -1.136 1.750", "F -2.367 -1.683 1.949", "N -1.414 0.417 1.020", "Si -1.047 1.383 2.512", "O 2.340 0.286 0.039", "F -1.219 -1.452 -0.588", "O 0.150 -0.050 -3.205", "O 2.003 -1.624 -1.928", "O 0.158 1.588 -1.042", "H -2.402 0.540 0.762", "H 0.385 1.727 2.450", "H -1.897 2.590 2.465", "H -1.367 0.546 3.685", "H 2.169 -1.009 -1.171", "H 1.606 0.859 -0.286", "H -0.887 0.853 0.227", "H 0.821 -0.676 -2.831", "H 0.549 0.294 -4.019", "H 1.600 -2.411 -1.530", "H 1.997 -0.099 0.861", "H 0.106 2.531 -1.258", "H 0.111 1.098 -1.905"], "saddle 5": ["F 0.739 2.247 2.170", "Si 0.006 0.792 1.891", "F 1.417 0.005 2.141", "F -0.855 1.424 0.658", "N -0.721 -0.918 1.367", "Si -0.181 -2.404 2.256", "O 0.371 2.612 -2.314", "F -0.877 0.794 3.250", "O 1.651 0.839 -0.663", "O -1.444 0.626 -2.908", "O 0.023 -1.158 -1.395", "H -0.514 -1.067 0.352", "H 1.102 -2.820 1.663", "H -1.225 -3.428 2.040", "H -0.060 -2.068 3.687", "H 1.308 1.545 -1.266", "H 0.830 2.852 -3.133", "H -1.746 -0.840 1.401", "H -2.301 0.758 -2.474", "H 2.614 0.845 -0.765", "H -0.324 1.962 -2.589", "H -1.004 -0.094 -2.396", "H 0.776 -0.534 -1.223", "H 0.414 -1.971 -1.750"], "intermediate 5": ["F -1.312 -1.675 -0.630", "Si 0.224 -1.023 -0.926", "F 0.461 -2.009 -2.261", "F 0.957 -2.116 0.117", "N 1.996 -0.250 -1.256", "Si 2.583 1.141 -0.258", "O 0.232 -0.884 2.946", "F -0.415 0.224 -1.851", "O 0.057 0.098 0.525", "O -3.584 -0.150 -0.403", "O -1.920 1.762 0.591", "H 2.016 0.020 -2.247", "H 1.631 2.255 -0.405", "H 3.899 1.521 -0.823", "H 2.746 0.680 1.131", "H 0.114 -0.305 1.446", "H -0.257 -1.717 3.045", "H 2.675 -1.020 -1.192", "H -0.692 0.789 0.523", "H -2.835 -0.760 -0.568", "H -2.627 1.190 0.196", "H -0.164 -0.286 3.600", "H -3.974 0.013 -1.276", "H -1.812 2.504 -0.024"], "saddle 6": ["F 1.129 -0.570 0.097", "Si 0.204 -0.551 -1.283", "F -0.943 -0.161 -2.445", "F 1.255 -1.301 -2.270", "N 0.783 1.255 -1.486", "Si 0.669 2.041 -3.128", "O -0.589 -2.958 1.790", "F -1.365 1.172 0.251", "O 0.262 -0.992 3.451", "O -0.724 1.295 2.557", "O -0.817 -1.685 -0.598", "H 1.736 1.337 -1.109", "H 1.092 1.054 -4.136", "H 1.605 3.185 -3.081", "H -0.719 2.499 -3.306", "H -0.650 -2.526 0.902", "H -0.019 1.953 2.663", "H -0.069 -1.200 4.337", "H -0.040 -1.743 2.874", "H -1.633 -1.862 -1.088", "H -0.347 0.428 2.900", "H -1.081 1.213 1.248", "H 0.064 -3.666 1.683", "H 0.197 1.784 -0.821"], "saddle 7": ["F 2.427 -0.273 -1.086", "Si 0.923 0.090 -1.654", "F 1.588 1.215 -2.689", "F 0.631 -1.048 -2.784", "N 0.255 -1.039 -0.236", "Si 1.239 -2.471 0.273", "O -2.890 0.482 -0.415", "F -2.777 1.079 1.916", "O -0.096 0.586 2.136", "O 1.599 1.962 0.409", "O -0.464 1.007 -1.438", "H 0.101 -0.453 0.614", "H 0.316 -3.379 0.988", "H 1.784 -3.125 -0.931", "H 2.293 -1.980 1.178", "H -2.852 0.843 0.919", "H -3.547 1.003 -0.904", "H -1.053 0.790 2.196", "H -0.691 -1.341 -0.501", "H 0.156 0.217 2.996", "H 1.043 1.586 1.125", "H 2.505 1.724 0.655", "H -0.482 1.837 -1.937", "H -2.009 0.688 -0.831"], "saddle 8": ["F -2.813 0.074 0.115", "Si -1.331 0.682 0.686", "F 0.158 1.297 1.232", "F -2.119 1.832 1.534", "N -0.866 1.058 -1.007", "Si -2.119 1.562 -2.187", "O 2.540 0.454 2.325", "F 0.123 -0.944 -1.994", "O 1.950 -2.322 -0.745", "O -0.968 -0.782 1.412", "O 1.421 -1.772 1.666", "H -0.350 0.016 -1.494", "H -1.389 2.250 -3.275", "H -2.798 0.361 -2.709", "H -3.079 2.493 -1.557", "H 1.285 -1.786 -1.259", "H 1.797 0.973 1.955", "H 2.821 -2.002 -1.026", "H 1.975 -0.960 1.943", "H 0.470 -1.422 1.608", "H -1.643 -1.470 1.306", "H 1.690 -2.012 0.687", "H -0.075 1.712 -1.021", "H 3.318 0.707 1.802"]}, "notes_on_the_results": {"doubts": ["For saddle 1: the surface is so flat that the vibrations don't confirm it as a saddle.", "Another path's highest level is nearly as low, and its barrier differs by over 10 kJ/mol. Which of the two is taken is uncertain.", "The highest point of the climb is the reactants' complex, and no saddle, so the barrier is only a rough one."]}, "run_times": ["search by a learned potential (OrbMol-v2) plus a model of solvation (24 atoms): 657 s on 32 vCPUs (AMD EPYC).", "convergence of saddles, with the descents to their ends, by B3LYP-D4 in C-PCM water, in PySCF, 13 runs (24 atoms): 314 to 863 s each on 8 vCPUs (AMD EPYC, Intel Xeon).", "relaxation of the lowest candidates by B3LYP-D4 in C-PCM water, in PySCF, 7 runs (24 atoms): 216 to 531 s each on 8 vCPUs (AMD EPYC, Intel Xeon).", "vibrations by B3LYP-D4 in C-PCM water, in PySCF, 16 runs (24 atoms): 551 to 813 s each on 16 vCPUs (AMD EPYC, Intel Xeon).", "def2-TZVPD single points in PySCF, in four functionals in SMD water, and in ωB97M-V also in C-PCM and a vacuum, 23 runs (3 to 24 atoms): 18 to 874 s each on 4 vCPUs (AMD EPYC, Intel Xeon).", "search by a learned potential (OrbMol-v2) plus a model of solvation, 4 runs (3 to 10 atoms): 10 to 213 s each on 4 vCPUs (AMD EPYC).", "relaxation of the lowest candidates by B3LYP-D4 in C-PCM water, in PySCF, 6 runs (3 to 14 atoms): 16 to 163 s each on 4 vCPUs (AMD EPYC).", "vibrations by B3LYP-D4 in C-PCM water, in PySCF, 6 runs (3 to 14 atoms): 7 to 233 s each on 4 vCPUs (AMD EPYC).", "search by a learned potential (OrbMol-v2) plus a model of solvation, 2 runs (14 atoms): 142 to 386 s each on 16 vCPUs (AMD EPYC, Intel Xeon)."]}